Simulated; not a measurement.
{"formula": "KAgCO3", "space_group": "Ibca", "property": "refractive index and optical absorption", "method": {"name": "r²SCAN by independent particles, moved to HSE06's gap, without excitons, local fields, phonons or spin–orbit coupling", "program": "dft", "known_error": "In our tests on 54 crystals with direct gaps over 1.2 eV, it missed the refractive index measured below the gap by 3% on average, while Abbe numbers were about a quarter too high, and absorption near the edge was often only half the measured."}, "notes": ["The onsets share the error of HSE06's gap. In our tests on 80 compounds of Cu or Ag, HSE06 missed the measured gap by 0.35 eV on average, and was usually too narrow.", "The remaining notes are on the crystal's structure and ground state.", "r²SCAN puts Cu's and Ag's filled d levels too high, so such a compound's gap is typically 0.8 to 1.5 eV too narrow, and can close."], "caution": "The crystal's structure or ground state is in some doubt; see the notes after the results.", "values": {"refractive_index_at_long_wavelengths": 1.81, "electronic_permittivity": 3.27, "refractive_index_at_589_nm": 1.85, "refractive_index_at_589_nm_by_polarisation": {"along a": 1.82, "along b": 1.85, "along c": 1.89}, "birefringence_at_long_wavelengths": 0.07, "birefringence_at_589_nm": 0.069, "abbe_number": 25, "onset_of_direct_absorption_at_1_per_μm_eV": 4.72, "onset_above_band_gap_eV": 0.93, "onset_of_direct_absorption_at_10_per_μm_eV": 4.91, "direct_absorption_at_589_nm_per_μm": 0, "efficiency_of_an_ideal_solar_cell_0.5_μm_thick_by_direct_absorption_percent": 0.0}, "structure": {"cell": {"a": 5.685, "b": 5.882, "c": 20.581}, "sites": [["K", "8e", 0, 0.25, 0.1808], ["Ag", "8d", 0.25, 0.3648, 0], ["C", "8e", 0, 0.25, 0.3727], ["O", "8e", 0, 0.25, 0.3108], ["O", "16f", 0.1432, 0.115, 0.4028]], "relaxed_in": "r²SCAN", "starting_structure": "a calculated one from the Materials Project"}, "ground_state": {"method": "r²SCAN", "program": "dft", "energy_above_hull_meV_per_atom": 0, "magnetic_order": "none"}, "notes_on_the_results": {"notes": ["Every transition is moved up by 1.12 eV, which makes the least direct gap 3.81 eV, as in HSE06. That is also its band gap, to within 0.02 eV.", "The transition across r²SCAN's least direct gap, at Γ, is forbidden or nearly so: its Kane energy 2|p|²/m is under 0.01 eV. The first transition at that point whose mean Kane energy is 1 eV or more lies 1.24 eV higher.", "Direct absorption that is under 1 per μm, but can still matter in a thick piece, begins at the least direct gap of 3.81 eV.", "Some polarisation reaches 1 per μm at 4.48 eV, and at 4.80 eV all of them do, a spread of 0.32 eV. By axis, it is first reached at 4.80 eV along a, 4.68 eV along b and 4.48 eV along c.", "Up to 11 eV, the mean ε₂, smoothed by 0.1 eV, has peaks of 4.9 at 5.1 eV, 3.3 at 6.1 eV, 3.9 at 8.7 eV and 1.5 at 10.5 eV.", "The remaining notes are on the crystal's structure and ground state.", "The crystal's relaxation moved far from the starting structure."]}, "run_times": {"this_property": ["HSE06 single point with band energies (24 atoms, 32 k-points, bands at 3 k-points): 35 s on 16 vCPUs (AMD EPYC).", "r²SCAN single point with independent-particle optics (24 atoms, 64 k-points, 174 bands, k·p interpolation between the k-points): 88 s on 4 vCPUs (AMD EPYC).", "r²SCAN single point with independent-particle optics (24 atoms, 64 k-points, 1 k-point for the optics, 39 empty bands): 29 s on 4 vCPUs (AMD EPYC).", "Together these used 17 vCPU-minutes."]}}